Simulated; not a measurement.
{"formula": "Rb3FeCl5", "space_group": "I422", "property": "relaxed structure and formation energy", "method": {"name": "r²SCAN+U+rVV10 (U = 2.5 eV on Fe)", "program": "dft", "known_error": "On oxides and halides with a U in our tests, it missed measured formation enthalpies by 0.03 eV per atom and volumes by 2% on average. Its competing phases and elements may have used any of our builds. Put on one zero, their energies agreed within 0.13 meV per atom in nine of ten, but about one magnetic run in fifty ended in another state."}, "notes": ["A learned potential took the relaxation's first steps, and DFT finished it. No distortion of lower symmetry was looked for, except any that an order of spins or orbitals brings, so the crystal may be unstable against one.", "The hull is built from a list of measured and predicted phases of these elements, in the same method. Most of those were relaxed by a learned potential and then loosely by DFT, which in a few left the potential's cell as it was.", "The energies of the metals with a U, and of O₂, F₂ and Cl₂, each have a shift that is fitted to measured formation enthalpies.", "A label such as Rb1 counts that element's sites, in the structure's order.", "The formation energy is relative to bcc Rb, Fe's fitted energy and Cl₂'s fitted energy.", "In our tests on five chlorides and bromides, the gap in r²SCAN with a U was up to 1.5 eV too narrow.", "r²SCAN+U+rVV10 can choose the wrong magnetic order, or give one to a crystal that really has none.", "With a U, an order of the d orbitals can distort a crystal far more than it really does."], "caution": "Some of these results are doubtful; see the notes after them.", "values": {"formation_energy_eV_per_atom": -1.916, "energy_above_hull_meV_per_atom": 15, "band_gap_eV": 2.97, "gap_is_direct": true, "least_direct_gap_eV": 2.97, "density_g_per_cm3": 3.05, "volume_Å3_per_atom": 29.58, "magnetic_order": "antiferromagnetic", "kind_of_order_is_decided_in_this_method": false, "net_moment_μB_per_formula_unit": 0.0, "dimensions_of_bonding": 3, "is_polar": false, "nearest_neighbours_Å": {"Fe–Cl": 2.3, "Rb–Cl": 3.2}, "neighbours": {"Rb1": "10 Cl (2 at 3.49 and 8 at 3.62 Å)", "Rb2": "10 Cl (8 at 3.52 and 2 at 3.67 Å)", "Rb3": "8 Cl at 3.20 to 3.47 Å", "Fe": "4 Cl at 2.30 Å [FeCl₄ tetrahedron, angles 105 to 114°]", "Cl1": "6 Rb (4 at 3.25, 1 at 3.49 and 1 at 3.67 Å)", "Cl2": "1 Fe at 2.30 Å and 5 Rb at 3.20 to 3.62 Å"}, "shortest_distances_of_other_pairs_Å": {"Rb–Rb": 3.85}, "lowest_mixture_of_other_formulas": [{"formula": "Rb2FeCl4", "space_group": "I4/mmm", "share_of_atoms": 0.778, "formation_energy_eV_per_atom": -1.847, "structure_is_by_analogy": true}, {"formula": "RbCl", "space_group": "Pm-3m", "share_of_atoms": 0.222, "formation_energy_eV_per_atom": -2.226, "structure_is_from": "the Materials Project"}], "energy_above_that_mixture_meV_per_atom": 15}, "structure": {"cell": {"a": 8.626, "c": 14.311}, "sites": [["Rb", "2a", 0, 0, 0], ["Rb", "2b", 0, 0, 0.5], ["Rb", "8j", 0.1579, 0.6579, 0.25], ["Fe", "4c", 0, 0.5, 0], ["Cl", "4e", 0, 0, 0.2437], ["Cl", "16k", 0.1448, 0.3452, 0.4021]], "relaxed_in": "r²SCAN+U+rVV10 (U = 2.5 eV on Fe)", "before_relaxation": {"source": "a calculated one from the Materials Project", "space_group": "I4/mcm", "cell": {"a": 8.859, "c": 14.056}, "sites": [["Rb", "4a", 0, 0, 0.25], ["Rb", "8h", 0.1608, 0.6608, 0], ["Fe", "4b", 0, 0.5, 0.25], ["Cl", "4c", 0, 0, 0], ["Cl", "16l", 0.1472, 0.6472, 0.3457]]}}, "notes_on_the_results": {"notes": ["The lowest orders that were compared lie within 1 meV per magnetic atom of each other, so in this method the crystal would order only below about 10 K, if at all, unless other pairs of spins couple more strongly.", "The crystal's relaxation began in space group I4/mcm with 18 atoms in the primitive cell, and didn't keep that symmetry.", "The RbCl in the mixture lies 5 meV per atom below its usual form, which is in space group Fm-3m (COD 9009736).", "Another structure of this formula, one from the Materials Project in space group I4/mcm, is level with the crystal, and has nearly the same volume.", "The magnetic order is undecided, since the lowest states are too close to rank with confidence.", "The gap depends on the order: in r²SCAN+U+rVV10 and on the same k-points, another state, with a net moment of 4.0 μB per formula unit, has a gap that is 0.05 eV narrower.", "Occupations of the d shells' natural orbitals, out of 1 for each spin, with U = 2.5 eV on Fe: Fe, majority 1.00 × 3, 0.99 × 2 and minority 0.99, 0.11, 0.09, 0.07, 0.05.", "The electrons with a U may settle in several states, and this is the lowest that a search found in this cell. The orbitals with a U have less symmetry than the starting structure, and the atoms were free to follow.", "The band gap is direct, at Γ. The valence bands are as high at the zone-boundary point k = (0.5, 0.5, 0), to within 0.01 eV. Here k is in the reciprocal axes of the conventional cell."]}, "run_times": {"relaxation_and_ground_state": ["The learned potential PET-OMat, first guess at the structure, which DFT may not use (18 atoms): 9 s on 4 vCPUs (AMD EPYC).", "r²SCAN+U+rVV10 single point, 2 runs (18 atoms, 16 k-points): 42 s (light settings) and 45 s (spin-polarised) on 4 vCPUs.", "r²SCAN+U+rVV10 search for the lowest filling of the orbitals, 3 runs (18 atoms, 9 k-points, spin-polarised, light settings): 53 s to 5.7 min each on 4 vCPUs (Intel Xeon), summing to 10 min.", "r²SCAN+U+rVV10 single point, 13 runs (spin-polarised): from 15 s (18 atoms, 16 k-points, light settings) to 1.8 min (36 atoms, 16 k-points, light settings) on 4 vCPUs, summing to 7.6 min.", "r²SCAN+U+rVV10 single point (18 atoms, 16 k-points, spin-polarised, light settings): 8 s on 16 vCPUs (AMD EPYC).", "r²SCAN+U+rVV10 relaxation, 4 runs (18 atoms, spin-polarised): from 33 s (16 k-points, 3 steps) to 85 s (16 k-points, 5 steps) on 4 vCPUs, summing to 3.9 min.", "r²SCAN+U+rVV10 relaxation (18 atoms, 75 k-points, spin-polarised, 2 steps): 4 s on one H100 GPU.", "r²SCAN+U+rVV10 single point with band energies (18 atoms, 75 k-points, bands at 55 k-points, spin-polarised): 51 s on 16 vCPUs (AMD EPYC).", "r²SCAN+U+rVV10 single point with band energies (18 atoms, 75 k-points, bands at 43 k-points, spin-polarised): 5 s on one H100 GPU.", "Together these used 1.8 vCPU-hours and 9 s of an H100."]}}